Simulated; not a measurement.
{"formula": "CaCu5In7", "space_group": "Imm2", "property": "optical response and colour of a metal", "method": {"name": "r²SCAN", "program": "dft", "known_error": "In our tests on 21 metals, its reflectance near 633 nm missed the measured one by 4 percentage points in the median, but by 19 to 28 in copper, TiN and AuAl₂, and in an earlier test by 38 in VN."}, "notes": ["The spectrum is that of independent particles, without local fields or spin–orbit coupling. The free electrons' damping isn't calculated, but taken as 0.1 eV. The transitions between bands are smeared by 0.1 eV, and their lifetimes, which would smooth peaks and dips, are left out.", "A reflectance is a flat surface's at normal incidence, and the colour is that of its mirror reflection in daylight. They and ε are means over polarisations. The film is free-standing and has that mean ε, and the sunlight is AM1.5G. The sphere is far smaller than the wavelength, and a value for a range is a mean over photon energy.", "r²SCAN puts the filled d bands of Cu too high, so any transitions from them begin too low, in a true metal by some tenths of an eV.", "The lowest plasmon is taken as the first energy at which ε₁ rises through zero with an ε₂ under 2, or under 5 if that zero is sharp. The strongest peak of energy loss can lie far higher. Over 8 eV ε₁ often grazes zero, so the plasmon can be many eV wide, and another zero could have counted. Its energy hasn't been tested against measurement."], "values": {"unscreened_plasma_energy_of_free_electrons_eV": 5.29, "least_unscreened_plasma_energy_over_polarisations_eV": 5.1, "polarisation_of_plasmon_and_onset": "none, as they are those of the mean ε", "lowest_plasmon_eV": 11.93, "interband_onset_eV": null, "reflectance_percent": {"450 nm": 71, "550 nm": 73, "633 nm": 74, "650 nm": 74}, "permittivity_at_633_nm": {"ε1": -21, "ε2": 29}, "interband_ε2": {"0.5 eV": 88, "0.75 eV": 66, "1 eV": 56, "1.25 eV": 53, "1.5 eV": 49, "2 eV": 28, "3 eV": 12, "5 eV": 4.7}, "plasmonic_quality_−ε1/ε2_at_633_nm": 0.7, "colour_CIELAB": {"L*": 88, "a*": 0, "b*": 1, "C*": 1}, "sunlight_absorbed_by_an_opaque_piece_percent": 27, "daylight_through_a_10_nm_film_percent": 15, "width_of_hyperbolic_range_eV": 0.0, "absorption_of_a_small_sphere_in_water_um2_per_um3": {"400 to 700 nm": 10, "700 to 1350 nm": 2.7}, "mean_interband_ε2_from_800_to_2500_nm": 59}, "structure": {"cell": {"a": 5.55, "b": 9.382, "c": 9.383}, "sites": [["Ca", "2a", 0, 0, 0], ["Cu", "2b", 0, 0.5, 0.2663], ["Cu", "8e", 0.2431, 0.2436, 0.7521], ["In", "2a", 0, 0, 0.3465], ["In", "2a", 0, 0, 0.6656], ["In", "2b", 0, 0.5, 0.7333], ["In", "4d", 0, 0.3031, 0.4889], ["In", "4d", 0, 0.3383, 0.0159]], "relaxed_in": "r²SCAN", "starting_structure": "a calculated one from the Alexandria database"}, "ground_state": {"method": "r²SCAN", "program": "dft", "energy_above_hull_meV_per_atom": 60, "magnetic_order": "none"}, "notes_on_the_results": {"notes": ["The free electrons' plasma energy is 5.29 eV (5.6 along a, 5.2 along b and 5.1 along c). With the transitions between bands, the lowest plasmon lies at 11.93 eV, where the mean ε₁ rises through zero and ε₂, with the free electrons' part, is 0.54.", "The mean ε₂ of the transitions between bands is already over 1 at 0.3 eV, the lowest energy that is looked at, so no onset is given. A clear window, in which it stays under 1 just above the plasmon, is looked for only where the plasmon lies under 5 eV.", "The absorption of a small sphere of it in water has no strong, clear peak between 0.5 and 5 eV, but rises to 100 μm² per μm³ by 5 eV. The sphere's plasmon needs ε₁ near −3.5 and a small ε₂."]}, "run_times": {"this_property": ["r²SCAN single point with independent-particle optics (13 atoms, 256 k-points, 128-point k-mesh for the optics, 176 bands, k·p interpolation between the k-points): 4.3 min on 4 vCPUs (Intel Xeon)."]}}